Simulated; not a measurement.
{"formula": "CsPb(CO3)2", "space_group": "C2/c", "property": "orbital make-up of the electronic states", "method": {"name": "r²SCAN, with Löwdin's projections of the states", "program": "our DFT code", "known_error": "In our tests on 61 crystals, our DFT code and VASP agreed within 0.05 eV on a centre and 1 point on a share nine times in ten, but another choice of orbitals often changes a share by 10 to 60% of itself, and typically moves a centre by 0.1 eV, or by 0.3 for an early metal's d and 0.7 for a metal's p."}, "notes": ["Our DFT code projects the states on free atoms' orbitals, made orthogonal by Löwdin's method, and our own script averages over energy, so counts and shares are approximate.", "A shell's centre is the mean energy of the middle 80% of its filled states, over all its element's atoms, and its marks are the means around their 10% and 90% points. Its count includes its share of the bonds, so a formally empty shell has one too.", "What a shell has below the lowest energy that is counted, as in the 2s bands of N, O and F, is left out, so its count can be short.", "Energies are from the Fermi level, and states are counted down to −12 eV, or −17 for Cs 5p and Pb 6s. A shell may have gaps between its marks, so its centre is a mean and needn't be a level. Weight in a distant band can pull a mark far out, and the centre too.", "Densities of states are of both spins, and are converged to about 5%, except beside narrow peaks and in dips. Those at the Fermi level are averaged over about 0.1 eV, so beside a steep edge they take in its tail.", "The empty d shell of Cs isn't projected on, though those of Ca, Sr and Ba are. So the other atoms' figures take in part of that weight, and can read up to about a fifth higher than they would beside one of those three.", "The rest of the states lies in shells that aren't named, such as most elements' outer s, or in no orbital, as between the atoms. Most metals' empty p shells aren't projected on, so their neighbours' counts and shares take in part of that weight.", "These states are calculated without spin–orbit coupling, which would split Cs 5p and Pb 6p."], "values": {"filled_shells": {"Cs 5p": {"electrons_per_atom": 6.0, "centre_eV": -6.53, "lower_mark_eV": -7.3, "upper_mark_eV": -5.3}, "Pb 6s": {"electrons_per_atom": 1.7, "centre_eV": -5.83, "lower_mark_eV": -9.7, "upper_mark_eV": -0.6}, "Pb 6p": {"electrons_per_atom": 0.9, "centre_eV": -5.36, "lower_mark_eV": -8.6, "upper_mark_eV": -2.1}, "C 2p": {"electrons_per_atom": 1.4, "centre_eV": -6.4, "lower_mark_eV": -7.4, "upper_mark_eV": -5.3}, "O 2p": {"electrons_per_atom": 4.7, "centre_eV": -3.64, "lower_mark_eV": -7.8, "upper_mark_eV": -1.1}}, "states_at_the_fermi_level_per_eV_per_atom": 0.24, "mean_states_per_eV_per_atom_in_ranges_from_the_fermi_level": {"−1.5 to 0 eV": 0.33, "−0.3 to 0 eV": 0.18, "0 to 0.3 eV": 0.23, "0 to 1.5 eV": 0.067}, "shares_at_the_fermi_level_percent": {"O 2p": 70, "Pb 6s": 23, "C 2p": 1, "Pb 6p": 1, "the rest": 4}, "states_at_the_fermi_level_per_eV_per_atom_of_its_element": {"Pb 6s": 0.56, "Pb 6p": 0.026, "C 2p": 0.014, "O 2p": 0.28}}, "structure": {"cell": {"a": 9.394, "b": 10.004, "c": 7.766, "beta": 117.53}, "sites": [["Cs", "4e", 0, 0.1079, 0.25], ["Pb", "4e", 0, 0.6445, 0.25], ["C", "8f", 0.2175, 0.3956, 0.2345], ["O", "8f", 0.0863, 0.3573, 0.0938], ["O", "8f", 0.1481, 0.1659, 0.7048], ["O", "8f", 0.2232, 0.5023, 0.333]], "relaxed_in": "r²SCAN", "starting_structure": "a calculated one from the Alexandria database"}, "ground_state": {"method": "r²SCAN", "program": "our DFT code", "energy_above_hull_meV_per_atom": 53, "magnetic_order": "none"}, "notes_on_the_results": {"notes": ["Within 1.5 eV of the Fermi level the density of states, per eV and atom and averaged over about 0.1 eV, is highest (0.78) at −0.85 eV. It stays above half of that from −1.13 to −0.73 eV. Within 1.5 eV of the Fermi level it is lowest (0.000) at the upper end of that range."]}, "run_times": {"this_property": ["Our DFT code, r²SCAN single point with density of states (20 atoms, 180 k-points, 10×10×10 k-mesh for the density of states): 92 s on 16 vCPUs (Intel Xeon)."]}}